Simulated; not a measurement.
{"formula": "MgH2", "space_group": "Pbcn", "property": "orbital make-up of the electronic states", "method": {"name": "r²SCAN, with Löwdin's projections of the states", "program": "our DFT code", "known_error": "In our tests on 61 crystals, our DFT code and VASP agreed within 0.05 eV on a centre and 1 point on a share nine times in ten, but another choice of orbitals often changes a share by 10 to 60% of itself, and typically moves a centre by 0.1 eV, or by 0.3 for an early metal's d and 0.7 for a metal's p."}, "notes": ["Our DFT code projects the states on free atoms' orbitals, made orthogonal by Löwdin's method, and our own script averages over energy, so counts and shares are approximate.", "A shell's centre is the mean energy of the middle 80% of its filled states, over all its element's atoms, and its marks are the means around their 10% and 90% points. Its count includes its share of the bonds, so a formally empty shell has one too.", "Energies are from the valence-band top, and states are counted down to −12 eV. A shell may have gaps between its marks, so its centre is a mean and needn't be a level. Weight in a distant band can pull a mark far out, and the centre too.", "The shares of the highest filled and the lowest empty state are means over any states that are degenerate with them. Those within 0.3 eV can differ, since a flatter band nearby can outweigh that state.", "The remaining notes are on the crystal's structure and ground state.", "The gap in r²SCAN is typically 20 to 30% too narrow, by our tests."], "caution": "Some of these results are doubtful; see the notes after them.", "structure": {"cell": {"a": 4.475, "b": 5.403, "c": 4.904}, "sites": [["Mg", "4c", 0, 0.1658, 0.25], ["H", "8d", 0.228, 0.11, 0.5804]], "relaxed_in": "r²SCAN", "starting_structure": "a calculated one from the Materials Project"}, "values": {"filled_shells": {"H 1s": {"electrons_per_atom": 1.7, "centre_eV": -1.97, "lower_mark_eV": -4.6, "upper_mark_eV": -0.5}}, "shares_within_0.3_eV_of_the_valence_band_top_percent": {"H 1s": 96, "the rest": 4}, "shares_within_0.3_eV_of_the_conduction_band_bottom_percent": {"H 1s": 4, "the rest": 96}, "shares_of_the_highest_filled_state_percent": {"H 1s": 98, "the rest": 2}, "shares_of_the_lowest_empty_state_percent": {"H 1s": 2, "the rest": 98}}, "ground_state": {"method": "r²SCAN", "program": "our DFT code", "energy_above_hull_meV_per_atom": 0, "magnetic_order": "none"}, "notes_on_the_results": {"notes": ["The rest of the states lies in shells that aren't named, such as most elements' outer s, or in no orbital, as between the atoms. At the conduction-band bottom it is so large that the named shells are a poor description. Most metals' empty p shells aren't projected on, so their neighbours' counts and shares take in part of that weight.", "The remaining notes are on the crystal's structure and ground state.", "The crystal's relaxation began in space group Pca2_1 with 12 atoms in the primitive cell, and ended within 0.03 Å of the higher symmetry of space group Pbcn."]}, "run_times": {"this_property": ["Our DFT code, r²SCAN single point with density of states (12 atoms, 150 k-points, 1,560-point k-mesh for the density of states): 8 s on 16 vCPUs (AMD EPYC)."]}}